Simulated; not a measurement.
{"formula": "CsLiThTe3", "space_group": "Cmcm", "property": "electric field gradients and quadrupole couplings", "method": {"name": "r²SCAN+rVV10", "program": "dft", "known_error": "In our tests on 74 crystals, 83 quadrupole couplings of various elements lay typically 10% from the measured ones, and within 25% four times in five, though small ones can be far off."}, "notes": ["The gradients are for atoms at rest. Vzz is the tensor's principal value of largest size. A coupling is the size of eQVzz/h, for the isotope's tabulated quadrupole moment Q (Stone, IAEA, INDC(NDS)-0833, 2021). A site's number counts its element's sites in the structure's order.", "Spin–orbit coupling is left out, which can move the gradients at and beside Th and Te. In our tests it moved some heavy elements' by next to nothing, and Bi's in Bi₂Se₃ by over half.", "We haven't compared a gradient at Th with measurement, so the known error doesn't cover it.", "The remaining notes are on the crystal's structure and ground state.", "The gap in r²SCAN+rVV10 is typically 20 to 30% too narrow, by our tests.", "With spin–orbit coupling a gap in r²SCAN+rVV10 is usually too narrow, so it needn't be nearer the real one than the gap without."], "caution": "Some of these results are doubtful; see the notes after them.", "structure": {"cell": {"a": 4.593, "b": 16.233, "c": 11.976}, "sites": [["Cs", "4c", 0, 0.2579, 0.25], ["Li", "4c", 0, 0.5405, 0.25], ["Th", "4a", 0, 0, 0], ["Te", "4c", 0, 0.9451, 0.25], ["Te", "8f", 0, 0.3731, 0.5505]], "relaxed_in": "r²SCAN+rVV10", "starting_structure": "a calculated one from the Open Quantum Materials Database"}, "values": {"sites": {"Cs": {"Vzz_1e21_V_per_m2": 3.1, "asymmetry": 0.08, "isotope": "133Cs", "quadrupole_coupling_size_MHz": 0.257, "highest_NQR_line_MHz": 0.055}, "Li": {"Vzz_1e21_V_per_m2": -0.039, "asymmetry": 0.73, "Vzz_axis": "along c", "isotope": "7Li", "quadrupole_coupling_size_MHz": 0.037, "highest_NQR_line_MHz": 0.02}, "Th": {"Vzz_1e21_V_per_m2": -6.98, "asymmetry": 0.9, "isotope": "229Th", "quadrupole_coupling_size_MHz": 525, "highest_NQR_line_MHz": 141}, "Te1": {"Vzz_1e21_V_per_m2": -0.42, "asymmetry": 0.35}, "Te2": {"Vzz_1e21_V_per_m2": 3.34, "asymmetry": 0.49}}}, "ground_state": {"method": "r²SCAN+rVV10", "program": "dft", "energy_above_hull_meV_per_atom": 0, "magnetic_order": "none"}, "notes_on_the_results": {"notes": ["Where the asymmetry is near 1, Vzz's sign and axis say little."]}, "run_times": {"this_property": ["r²SCAN+rVV10 single point with electric field gradients (12 atoms, 96 k-points): 42 s on 4 vCPUs (Intel Xeon)."]}}